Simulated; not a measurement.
{"formula": "CuHg2AlTe4", "space_group": "Pmn2_1", "property": "point defect", "of": {"defect": "Cu vacancy"}, "method": {"name": "DD-RSH-CAM supercell at one k-point, with the atoms held where r²SCAN+rVV10 left them after a search in PBEsol, and corrected for its size", "program": "VASP 6.6.1, with our DFT code for the band gap and the permittivities, and pydefect 0.10.1 for the correction"}, "notes": ["Those differ slightly, which adds to the error of any difference between the runs, and can by itself fail a check.", "A shallow level's depth isn't the hybrid's own, since the model takes its mass and permittivity from the study in r²SCAN.", "The remaining notes are on the crystal's structure and ground state.", "The ground state's two gaps alone don't show whether spin–orbit coupling has inverted the bands.", "r²SCAN+rVV10 puts Cu's and Ag's filled d levels too high, so such a compound's gap is typically 0.6 to 1.1 eV too narrow, and can close.", "With spin–orbit coupling a gap in r²SCAN+rVV10 is usually too narrow, unless the bands are inverted, so it needn't be nearer the real one than the gap without."], "caution": "Some of these results are doubtful; see the notes after them.", "values": {"host_band_gap_eV": 1.32, "stable_charges": [0, -1], "transition_levels": [{"charges": "0/-1", "above_valence_band_eV": 0.03, "below_conduction_band_eV": 1.28, "kind": "shallow acceptor"}]}, "structure": {"cell": {"a": 8.758, "b": 7.67, "c": 7.291}, "sites": [["Cu", "2a", 0, 0.1577, 0], ["Hg", "4b", 0.2475, 0.3282, 0.4918], ["Al", "2a", 0, 0.8324, 0.4999], ["Te", "2a", 0, 0.1446, 0.6475], ["Te", "2a", 0, 0.8524, 0.1398], ["Te", "4b", 0.244, 0.3191, 0.1053]], "relaxed_in": "r²SCAN+rVV10", "starting_structure": "a calculated one from the Alexandria database"}, "ground_state": {"method": "r²SCAN+rVV10", "program": "our DFT code", "energy_above_hull_meV_per_atom": 7, "magnetic_order": "none"}, "notes_on_the_results": {"notes": ["Charges from +1 to −1 were calculated, in a supercell of 48 atoms whose images lie 10.6 Å apart. There, at one mean-value k-point, away from Γ, VASP relaxed six defect structures with PBEsol, and then, with r²SCAN+rVV10, the best at each charge that the defect held. A relaxation stops, often at its first step in the second functional, once it is predicted to gain under 4 meV more in the first or 8 meV in the second, and that gain is counted. One that runs out of steps may have up to 50 meV left. The size correction (after Kumagai and Oba) uses a static permittivity of 13.6 to 15.5 by axis, from our DFT code's perturbation theory with r²SCAN. That functional gives this crystal a direct gap of only 0.54 eV, so the permittivity is a rough one, from a coarse k-mesh that avoids the points of high symmetry.", "VASP then ran DD-RSH-CAM on two of the defect's structures and on the perfect cell, with the atoms held. Those are the states that were stable in r²SCAN or might become so, and the hybrid hasn't tested any other charge. The valence-band top is the perfect cell's highest level, moved by r²SCAN's step from its k-point to the true top, and the gap of 1.3 eV is DD-RSH-CAM's by our DFT code. These values leave out spin–orbit coupling, which narrows the ground state's gap by 0.19 eV. DD-RSH-CAM's share of exact exchange falls from 100% at short range to 9% at long range, which is the inverse of the crystal's electronic permittivity, and is half way between at 0.4 Å. In our tests DD-RSH-CAM gives Cu₂O its measured gap, but makes those of CuCl, CuBr and CuI 0.5 to 0.8 eV too wide.", "As the Fermi level rises through the gap, the defect's charge goes from 0 to −1. (0/−1) is shallow: no deeper state of its hole was found, and a hydrogen-like model with a calculated band mass of 0.52 free-electron masses binds it by roughly 0.033 eV. No positive state was found to be stable in the gap.", "Counting from the valence-band top, the study from r²SCAN+rVV10's energies, in HSE06's gap of 1.0 eV, has (0/−1) shallow, about 0.033 eV from the valence-band top by a hydrogen-like model.", "At a charge of −1, its 4 nearest Te (at first 2.55 to 2.59 Å away) move about 0.1 Å inwards.", "In DD-RSH-CAM some of the charge is in a band at a charge of 0, so that state is left out.", "These further numbers aren't settled. A state at a charge of 0 isn't counted, since some of the charge is in a band. If it is counted, then by DD-RSH-CAM's own states, at 0 and −1, (0/−1) lies 0.07 eV above the valence-band top. The energy of so spread a hole depends on the cell. At its one k-point, the perfect crystal's highest filled level lies 0.17 eV below the valence-band top, and the hole gains up to 0.15 eV by exchange with itself."], "on_the_method": {"known_error": "This sort of defect wasn't checked systematically, but donors' levels deeper than 0.1 eV were 0.4 eV from measured ones on average, and anion vacancies' 0.2 eV."}}, "run_times": {"this_property": ["Our DFT code, r²SCAN DFPT permittivity and Born charges with their ground state (16 atoms, 96 k-points, further k-points of its own for the field's response): 2.9 min on 16 vCPUs (AMD EPYC).", "Our DFT code, RPA@r²SCAN dielectric matrix at one q-point with its ground state (16 atoms, 2 k-points, 2,043 empty bands, 150 eV screening cutoff): 53 s on 16 vCPUs (AMD EPYC).", "Our DFT code, DD-RSH-CAM single point (16 atoms, 36 k-points): 4.4 min on 32 vCPUs (Intel Xeon).", "Our DFT code, DD-RSH-CAM's screened stand-in single point with band energies (16 atoms, 36 k-points, bands at 1 k-point): 3.9 min on 32 vCPUs (Intel Xeon).", "Our DFT code, r²SCAN single point, 2 runs (16 atoms): 10 s (24 k-points) and 51 s (96 k-points) on 4 vCPUs.", "Our DFT code, r²SCAN single point with band energies, 2 runs (16 atoms): 12 s (54 k-points, bands at 4 k-points) and 19 s (48 k-points, bands at 74 k-points) on 16 vCPUs (Intel Xeon).", "Our DFT code, r²SCAN single point with band energies (16 atoms, 48 k-points, bands at 4 k-points): 52 s on 4 vCPUs (Intel Xeon Platinum 8488C).", "Our DFT code, HSE06 single point with band energies (16 atoms, 36 k-points, bands at 1 k-point): 3.7 min on 32 vCPUs (Intel Xeon).", "Our DFT code, HSE06 single point (16 atoms, 36 k-points): 1.9 min on 32 vCPUs (Intel Xeon).", "Our DFT code, r²SCAN DFPT permittivity and Born charges with their ground state (16 atoms, 3×3×3 k-mesh): 8.8 min on 16 vCPUs (AMD EPYC).", "Our DFT code, r²SCAN DFPT Γ-point phonons with their ground state (16 atoms, 3×3×3 k-mesh): 1.7 h on 16 vCPUs (AMD EPYC).", "pydefect, finite-size charge corrections, 6 runs: 2 to 3 s each on 4 vCPUs, summing to 17 s.", "Its runs, timed or not, include those on the perfect crystal, and the semilocal search for the defect's structures."]}}